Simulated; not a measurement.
{"formula": "Rh2Ge3Se3", "space_group": "R-3", "property": "elastic stiffness", "method": {"name": "r²SCAN, from the stresses under strains of about 1% with the atoms relaxed, at 0 K", "program": "dft", "known_error": "In our tests of r²SCAN on semiconductors and insulators without moments, the bulk modulus was typically 6% from the measured one (167 crystals), and the shear modulus 4%, mostly too high (57)."}, "notes": ["The constants are the independent ones, in Voigt's notation, with x along a and y in the plane of a and b.", "The first three moduli are a polycrystal's, as Hill's means of Reuss's and Voigt's bounds, and they give the sound speeds and the Debye temperature. The hydrostatic bulk modulus is a single crystal's, in the limit of zero pressure. The minimum conductivity is Cahill's estimate of what vibrations alone would carry in the same solid fully disordered, at high temperature, and isn't the crystal's.", "An elastically stable crystal can still have unstable vibrations."], "values": {"bulk_modulus_GPa": 110, "shear_modulus_GPa": 68.1, "young_modulus_GPa": 169, "poisson_ratio": 0.24, "elastically_stable": true, "elastic_constants_GPa": {"C11": 199, "C12": 62.4, "C13": 68.9, "C33": 195, "C44": 71.7, "C14": 6.4, "C15": 0.5}, "density_g_per_cm3": 6.92, "hydrostatic_bulk_modulus_GPa": 110, "bulk_modulus_bounds_GPa": [110, 110], "shear_modulus_bounds_GPa": [67.8, 68.4], "universal_anisotropy_index": 0.05, "bulk_over_shear_modulus": 1.62, "young_moduli_along_x_y_z_GPa": [165, 165, 159], "linear_compressibilities_along_x_y_z_per_TPa": [3.05, 3.05, 2.97], "longitudinal_sound_speed_km_per_s": 5.39, "transverse_sound_speed_km_per_s": 3.14, "mean_sound_speed_km_per_s": 3.48, "debye_temperature_K": 383, "minimum_lattice_thermal_conductivity_W_per_m_K": 0.89}, "measured": ["Measured on RhGe1.5Se1.5 (alloy, skutterudite-type): density 7.03 g/cm³ (298 K, X-ray diffraction).", "Measured on RhGe1.5Se1.5 (alloy, skutterudite-type, ordered anions, R-3): density 7.03 g/cm³ (298 K, X-ray density).", "Measured on RhGe1.5Se1.5 (alloy, trigonal, R-3): density 7.04 g/cm³ (calculated from X-ray cell)."], "structure": {"cell": {"a": 12.125, "c": 14.93}, "sites": [["Rh", "6c", 0, 0, 0.2469], ["Rh", "18f", 0.0011, 0.4973, 0.2491], ["Ge", "18f", 0.0106, 0.174, 0.8391], ["Ge", "18f", 0.0587, 0.6036, 0.106], ["Se", "18f", 0.0242, 0.1866, 0.3338], ["Se", "18f", 0.0509, 0.597, 0.5966]], "relaxed_in": "r²SCAN", "starting_structure": "a calculated one from the Materials Project"}, "ground_state": {"method": "r²SCAN", "program": "dft", "energy_above_hull_meV_per_atom": 0, "magnetic_order": "none"}, "notes_on_the_results": {"notes": ["The remaining notes are on the crystal's structure and ground state.", "At its size, the gap in r²SCAN is typically 20 to 40% too narrow, by our tests, and can be under half the real one."]}, "run_times": {"this_property": ["r²SCAN relaxation in a fixed cell for the elastic constants, 5 runs (32 atoms, 100 k-points): from 90 s (3 steps) to 8.2 min (4 steps) on 16 vCPUs, summing to 20 min."]}}